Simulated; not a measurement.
{"formula": "Sc2Co", "space_group": "I4/mcm", "property": "surface energy and work function", "of": {"face": "(1 0 1)", "termination": "Sc, with Co at 0.29 Å beneath it as cut"}, "method": {"name": "r²SCAN on a slab", "program": "dft", "known_error": "In our r²SCAN tests on four faces of Fe and Ni, work functions were 0.25 to 1.0 eV too low, and Fe's mean surface energy matched measurement; other magnets' are untested."}, "notes": ["The slab was started in the crystal's magnetic order, and no other was tried at the face.", "The surface stress is rough: in our test on one face of a metal, it went from 0.8 to 1.9 N/m with the mesh and the thickness.", "The moments are sizes, for each element's outermost atoms, however deep those lie. Each is within a sphere whose radius is about 0.4 of its atom's shortest bond, so a change in that bond at the face changes the value by that alone.", "The cut breaks 33.6 Sc–Sc (3.08 to 3.62 Å), 14.9 Sc–Co (2.71 Å) and 3.7 Co–Co (2.81 Å) bonds per nm², for the two new faces together.", "The slab is bare and stoichiometric. A learned potential (PET-OMat) chose its cut and starting positions, from which r²SCAN relaxed it. A reconstruction may have been missed, and no other thickness was tried.", "The remaining notes are on the crystal's structure and ground state.", "r²SCAN puts the magnetic metals Cr, Fe and Co too low in energy beside many of their compounds, so one that has been made can seem unstable, most of all where that element is among its competing phases.", "r²SCAN can give a metal moments that are too large, or that the real one lacks, and can choose the wrong order."], "caution": "Some of these results are doubtful; see the notes after them.", "values": {"surface_energy_J_per_m2": 1.45, "work_function_eV": 3.48, "tensile_surface_stress_averaged_over_directions_N_per_m": 1.4, "outer_atoms_move_out_from_slab_middle_A": {"Sc": -0.02}, "moment_within_spheres_of_topmost_atoms_μB": {"Co": 0.93}, "their_moment_within_spheres_in_the_crystal_μB": {"Co": 0.87}}, "structure": {"cell": {"a": 6.325, "c": 5.623}, "sites": [["Sc", "8h", 0.1797, 0.6797, 0], ["Co", "4a", 0, 0, 0.25]], "relaxed_in": "r²SCAN", "starting_structure": "a measured one from the Crystallography Open Database", "slab": {"atoms": 36, "thickness_A": 12.6, "surface_cell": {"a": 6.32, "b": 8.46, "gamma": 90.0}}}, "ground_state": {"method": "r²SCAN", "program": "dft", "energy_above_hull_meV_per_atom": 63, "magnetic_order": "antiferromagnetic"}, "notes_on_the_results": {"notes": ["Those differ slightly, which adds to the error of any difference between the runs, and can by itself fail a check.", "Another cut of this face gives 1.42 J/m².", "The remaining notes are on the crystal's structure and ground state.", "Learned potentials relaxed some other structures of this formula and put them higher, and DFT didn't calculate them, so one may still be lower."]}, "run_times": {"this_property": ["The learned potential PET-OMat, first guess at the structure, which DFT may not use (12 atoms): 6 s on 4 vCPUs (AMD EPYC).", "The learned potential PET-OMat, screening and relaxations of candidate slabs, 3 runs (at most 96 atoms): from 44 s (1 face) to 3.5 min (12 faces) on 16 vCPUs, summing to 5.7 min.", "r²SCAN relaxation in a fixed cell, 4 runs (spin-polarised, cell with vacuum): from 3.0 min (36 atoms, 35 k-points, 4 steps) to 75 min (72 atoms, 16 k-points, 9 steps) on 16 vCPUs (Intel Xeon), summing to 89 min.", "r²SCAN single point, 8 runs (spin-polarised): from 84 s (12 atoms, 1,008 k-points) to 9.8 min (60 atoms, 42 k-points, cell with vacuum) on 16 vCPUs (Intel Xeon), summing to 37 min.", "r²SCAN single point (72 atoms, 36 k-points, spin-polarised, cell with vacuum): 49 min on 32 vCPUs (Intel Xeon).", "r²SCAN relaxation in a fixed cell, with its SCF unconverged (36 atoms, 35 k-points, spin-polarised, cell with vacuum): 28 min on 16 vCPUs (Intel Xeon).", "r²SCAN relaxation in a fixed cell (36 atoms, 35 k-points, spin-polarised, cell with vacuum, 6 steps): 95 min on 32 vCPUs (Intel Xeon).", "Together these used 120 vCPU-hours.", "These runs were for 5 cuts of its faces together."]}}